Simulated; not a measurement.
{"formula": "Tl3NpPu2Te6", "space_group": "C2/m", "property": "refractive index and optical absorption", "method": {"name": "r²SCAN+rVV10 by independent particles, moved to HSE06's gap, without excitons, local fields, phonons or spin–orbit coupling", "program": "dft", "known_error": "We have no test on magnets, and in our tests on 54 other crystals with direct gaps over 1.2 eV, it missed the refractive index measured below the gap by 3% on average."}, "notes": ["Spin–orbit coupling, which is left out, splits a partly filled f shell, and may change the gap and this spectrum markedly.", "The onsets share the error of HSE06's gap. We have no test on such magnets, and in our tests on four magnetic dioxides of actinides HSE06 missed the measured gap by 0.3 eV on average.", "The remaining notes are on the crystal's structure and ground state.", "A partly filled 5f shell has several states in r²SCAN, and a calculation can end in one that is up to 0.1 eV per atom above the lowest, with another gap and another ranking of the magnetic orders.", "The ground state's moments on neptunium and plutonium are the spins alone, without the orbital moments that spin–orbit coupling brings. The real moments on neptunium and plutonium, and their order, may be quite different, or they may vanish.", "With moments on an open 5f shell, the gap in r²SCAN+rVV10 was typically one to two thirds of HSE06's in our tests, both without spin–orbit coupling, which may narrow them.", "r²SCAN+rVV10 can choose the wrong magnetic order, or give one to a crystal that really has none."], "caution": "Some of these results are doubtful; see the notes after them.", "values": {"refractive_index_at_long_wavelengths": 2.95, "electronic_permittivity": 8.68, "refractive_index_at_589_nm": 3.16, "refractive_index_at_589_nm_by_polarisation": {"at 45° from b": 3.04, "at 21° from c": 3.14, "at 44° from a": 3.3}, "birefringence_at_long_wavelengths": 0.137, "birefringence_at_589_nm": 0.251, "abbe_number": null, "onset_of_direct_absorption_at_1_per_μm_eV": 1.57, "onset_above_band_gap_eV": 0.18, "onset_of_direct_absorption_at_10_per_μm_eV": 2.63, "direct_absorption_at_589_nm_per_μm": 3.9, "efficiency_of_an_ideal_solar_cell_0.5_μm_thick_by_direct_absorption_percent": 26.9}, "structure": {"cell": {"a": 7.824, "b": 13.611, "c": 8.447, "beta": 108.11}, "sites": [["Tl", "2a", 0, 0, 0], ["Tl", "4g", 0, 0.3331, 0], ["Np", "2d", 0, 0.5, 0.5], ["Pu", "4h", 0, 0.1666, 0.5], ["Te", "4i", 0.2387, 0, 0.7195], ["Te", "8j", 0.2402, 0.3333, 0.7194]], "relaxed_in": "r²SCAN+rVV10", "starting_structure": "a calculated one from the Alexandria database"}, "ground_state": {"method": "r²SCAN+rVV10", "program": "dft", "energy_above_hull_meV_per_atom": 0, "magnetic_order": "antiferromagnetic"}, "notes_on_the_results": {"notes": ["Every transition is moved up by 0.84 eV, which makes the least direct gap 1.40 eV, as in HSE06. That is also its band gap, to within 0.02 eV.", "The transition across r²SCAN+rVV10's least direct gap is forbidden or nearly so: its Kane energy 2|p|²/m is under 0.01 eV. The first transition at that point whose mean Kane energy is 1 eV or more lies 1.80 eV higher.", "Some polarisation reaches 1 per μm at 1.54 eV, and at 1.71 eV all of them do, a spread of 0.17 eV. The first polarisation lies at 34° from b and the last nearly perpendicular to the ab plane, 87° apart.", "Up to 8 eV, the mean ε₂, smoothed by 0.1 eV, has peaks of 2.2 at 1.8 eV and 17 at 5.0 eV.", "Light of 589 nm lies above the direct gap, so the index there is the real part of a complex one, which we haven't tested and which can change fast with the wavelength. The mean index rises by 0.4581 from 656 to 486 nm, for an Abbe number of 4.7, which doesn't count, since the crystal absorbs at or near those wavelengths.", "Sunlight (AM1.5G) offers 33.1 mA/cm² above the band gap of 1.39 eV, of which a film 500 nm thick on a mirror, with no reflection at its front, absorbs 26.8. With only the radiative loss of a perfect absorber with that gap, a film's efficiency would be 26.9%. That is as uncertain as the absorption near the edge.", "The shift exceeds the gap that it corrects, so the strength of the absorption near the edge is uncertain. Where that absorption is strong, the index is uncertain too, even at long wavelengths. In a magnet one shift for all transitions is crude, and those within an ion's own shell, which colour many such crystals, are missing. Its magnetic order, with its orbitals, has less symmetry than the given structure, and so adds to any difference between polarisations. Domains, or warmth, would average that part out. With Tl, Np and Pu, spin–orbit coupling could lower the edge by anything from almost nothing to about 1.2 eV, and no value from this spectrum is corrected for that. If p, d or f levels of Tl, Np, Pu and Te form a band edge, spin–orbit coupling mixes them, which can brighten a weak or forbidden transition, though not one that parity forbids, and can shrink the spread between polarisations. r²SCAN+rVV10 misplaces the f levels of Np and Pu, so the transitions from or to them are unreliable.", "The remaining notes are on the crystal's structure and ground state.", "In its magnetic order, a distortion strains the crystal by up to 0.2% and shifts atoms by up to 0.01 Å, which is averaged out in the structure that is given.", "The ground state's band edges weren't searched for again with spin–orbit coupling, so its gap with that may be too wide."]}, "run_times": {"this_property": ["HSE06 single point with band energies, with its SCF unconverged, 3 runs (24 atoms, 8 k-points, bands at 5 k-points, spin-polarised): 5.2 to 10 min each on 32 vCPUs (Intel Xeon), summing to 24 min.", "PBEsol+U single point, with its SCF unconverged (24 atoms, 4 k-points, spin-polarised): 4.2 min on 4 vCPUs (Intel Xeon).", "PBEsol+U single point, 2 runs (24 atoms, 4 k-points, spin-polarised): 19 to 22 min each on 16 vCPUs (Intel Xeon).", "PBEsol+U single point (24 atoms, 4 k-points, spin-polarised): 50 s on 4 vCPUs (Intel Xeon).", "PBEsol+U search for the lowest filling of the orbitals (24 atoms, 4 k-points, spin-polarised, light settings): 16 min on 16 vCPUs (Intel Xeon).", "HSE06 single point with band energies (24 atoms, 8 k-points, bands at 5 k-points, spin-polarised): 2.9 h on 32 vCPUs (Intel Xeon).", "r²SCAN+rVV10 single point with independent-particle optics, with its SCF unconverged, 4 runs (24 atoms, 60 k-points, spin-polarised): from 11 min to 31 min (both of those: 217 empty bands) on 16 vCPUs (Intel Xeon), summing to 86 min.", "r²SCAN+rVV10 single point with independent-particle optics, 2 runs (24 atoms, 60 k-points, spin-polarised): 69 min (1 k-point for the optics, 113 empty bands) and 3.8 h (217 empty bands, k·p interpolation between the k-points) on 32 vCPUs (Intel Xeon).", "Together these used 304 vCPU-hours."]}}